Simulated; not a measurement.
{"formula": "LaYO2Te", "space_group": "I4mm", "property": "Raman spectrum", "method": {"name": "harmonic modes at Γ, from force constants, Born charges and Raman tensors by perturbation theory in r²SCAN, with Placzek's formula for a powder's areas at 532 nm and 300 K, off resonance", "program": "The DFT code, with our own scripts for the modes, their symmetries and their areas", "known_error": "In our tests on 40 insulators, half of 110 measured Raman lines were met within 1.4%, and nine in ten within 7%; the line of largest area was the one that is measured strongest in 8 of 10 crystals (whose spectra we took from memory), and no efficiency was set against a measured one."}, "notes": ["Strongest means of largest area. Widths aren't calculated, and a narrow line may stand taller.", "Only a few kinds of bond are examined in naming a mode's motion, so it may also stretch others.", "Stability away from Γ wasn't calculated.", "The values leave out spin–orbit coupling.", "The remaining notes are on the crystal's structure and ground state.", "The gap in r²SCAN is typically 20 to 30% too narrow, by our tests."], "caution": "Some of these results are doubtful; see the notes after them.", "values": {"lines_allowed_by_symmetry": 8, "strongest_line_cm-1": 464, "strongest_line_percent_of_area": 50, "strongest_line_efficiency_1e-9_per_cm_per_sr": 180, "total_efficiency_1e-9_per_cm_per_sr": 350, "lines": [{"frequency_cm-1": 69, "symmetry": "E", "area_percent_of_strongest": 6, "kinetic_energy_and_motion": "Te 67%, Y 16%"}, {"frequency_cm-1": 103, "symmetry": "A1", "area_percent_of_strongest": 22, "kinetic_energy_and_motion": "Te 66%, La 20%"}, {"frequency_cm-1": 138, "symmetry": "E", "area_percent_of_strongest": 7, "kinetic_energy_and_motion": "Y 53%, La 46%"}, {"frequency_cm-1": 223, "symmetry": "A1", "area_percent_of_strongest": 3, "kinetic_energy_and_motion": "Y 58%, La 41%"}, {"frequency_cm-1": 326, "symmetry": "B1", "area_percent_of_strongest": 58, "kinetic_energy_and_motion": "O 100%; stretches La–O and Y–O"}, {"frequency_cm-1": 327, "symmetry": "E", "area_percent_of_strongest": "<1", "kinetic_energy_and_motion": "O 88%; stretches Y–O and La–O"}, {"frequency_cm-1": 423, "symmetry": "A1", "area_percent_of_strongest": 5, "kinetic_energy_and_motion": "O 91%; stretches La–O and Y–O"}, {"frequency_cm-1": 464, "symmetry": "E", "area_percent_of_strongest": 100, "kinetic_energy_and_motion": "O 100%; stretches Y–O and La–O"}], "optical_modes_by_where_symmetry_allows_them": {"Raman": "B1", "Raman and infrared": "3A1 + 4E"}, "mean_electronic_permittivity": 6.3}, "structure": {"cell": {"a": 4.024, "c": 12.85}, "sites": [["La", "2a", 0, 0, 0], ["Y", "2a", 0, 0, 0.3224], ["O", "4b", 0, 0.5, 0.4023], ["Te", "2a", 0, 0, 0.6629]], "relaxed_in": "r²SCAN", "starting_structure": "a calculated one from the Alexandria database"}, "ground_state": {"method": "r²SCAN", "program": "dft", "energy_above_hull_meV_per_atom": 21, "magnetic_order": "none"}, "notes_on_the_results": {"notes": ["With a least direct gap of only 2.73 eV in r²SCAN, the Raman strengths are rough, and in our test a gap of 1.2 eV gave ZnO the wrong strongest line. They grow fast as a gap narrows, so any error in the gap shows in them, and a laser of 2.33 eV that is near the real gap, or above it, gives other strengths, by resonance.", "Polar modes are given at their transverse frequencies, with only the Raman area that is scattered within about 15 cm⁻¹ of those. Their longitudinal and oblique waves scatter at other frequencies, up to 543 cm⁻¹, and are left out of the lines, the total and the shares."]}, "run_times": {"this_property": ["r²SCAN DFPT Γ-point phonons, permittivity and Born charges with their ground state (5 atoms, 147 k-points, further k-points of its own for the field's response): 41 s on 4 vCPUs (AMD EPYC).", "r²SCAN DFPT Raman tensors and χ⁽²⁾ with their ground state (5 atoms, 6×6×6 k-mesh, 11×11×11 k-mesh for the density and further k-points of its own for the field's response): 2.9 min on 16 vCPUs (Intel Xeon).", "Together these used 49 vCPU-minutes."]}}